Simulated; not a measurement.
{"formula": "ScNiZn2", "space_group": "F-43m", "property": "relaxed structure and formation energy", "method": {"name": "r²SCAN", "program": "dft", "known_error": "On alloys and other crystals with few anions or none in our tests, it missed measured formation enthalpies by 0.05 eV per atom and volumes by 1.5% on average. Its competing phases and elements may have used any of our builds. Put on one zero, their energies agreed within 0.13 meV per atom in nine of ten, but about one magnetic run in fifty ended in another state."}, "notes": ["A learned potential took the relaxation's first steps, and DFT finished it. No distortion of lower symmetry was looked for, except any that an order of spins or orbitals brings, so the crystal may be unstable against one.", "The hull is built from a list of measured and predicted phases of these elements, in the same method. Most of those were relaxed by a learned potential and then loosely by DFT, which in a few left the potential's cell as it was.", "In our tests the cohesive energies of 22 transition metals missed by 0.4 eV per atom on average, and a compound carries its elements' errors in proportion.", "The states at the Fermi level are averaged over about 0.1 eV.", "A label such as Zn1 counts that element's sites, in the structure's order.", "The formation energy is relative to hcp Sc (ferromagnetic in r²SCAN, unlike the real metal; the moments lower that metal by about 40 meV per Sc atom), ferromagnetic fcc Ni and hcp Zn."], "values": {"formation_energy_eV_per_atom": -0.326, "energy_above_hull_meV_per_atom": 89, "cohesive_energy_eV_per_atom": 3.23, "band_gap_eV": 0.0, "states_at_fermi_level_per_eV_per_atom": 0.58, "unenhanced_sommerfeld_coefficient_mJ_per_K2_per_mol_of_atoms": 1.36, "density_g_per_cm3": 6.73, "volume_Å3_per_atom": 14.47, "magnetic_order": "none", "dimensions_of_bonding": 3, "is_polar": false, "nearest_neighbours_Å": {"Ni–Zn": 2.66, "Sc–Ni": 2.66, "Sc–Zn": 2.66}, "neighbours": {"Sc": "10 Zn (4 at 2.66 and 6 at 3.07 Å) and 4 Ni at 2.66 Å", "Ni": "4 Sc at 2.66 Å and 10 Zn (4 at 2.66 and 6 at 3.07 Å)", "Zn1": "4 Ni at 2.66 Å, 4 Zn at 2.66 Å and 6 Sc at 3.07 Å", "Zn2": "4 Sc at 2.66 Å, 4 Zn at 2.66 Å and 6 Ni at 3.07 Å"}, "lowest_mixture_of_other_formulas": [{"formula": "Sc2Ni2Zn3", "space_group": "C2/m", "share_of_atoms": 0.583, "formation_energy_eV_per_atom": -0.447, "structure_is_by_analogy": true}, {"formula": "ScNi2Zn3", "space_group": "Imm2", "share_of_atoms": 0.25, "formation_energy_eV_per_atom": -0.379, "structure_is_from": "our own calculations"}, {"formula": "ScZn3", "space_group": "Pnma", "share_of_atoms": 0.167, "formation_energy_eV_per_atom": -0.359, "structure_is_by_analogy": true}], "energy_above_that_mixture_meV_per_atom": 89}, "structure": {"cell": {"a": 6.14}, "sites": [["Sc", "4a", 0, 0, 0], ["Ni", "4c", 0.25, 0.25, 0.25], ["Zn", "4b", 0.5, 0.5, 0.5], ["Zn", "4d", 0.75, 0.75, 0.75]], "relaxed_in": "r²SCAN", "before_relaxation": {"source": "a calculated one from the Open Quantum Materials Database", "space_group": "F-43m", "cell": {"a": 6.2}, "sites": [["Sc", "4a", 0, 0, 0], ["Ni", "4c", 0.25, 0.25, 0.25], ["Zn", "4b", 0.5, 0.5, 0.5], ["Zn", "4d", 0.75, 0.75, 0.75]]}}, "notes_on_the_results": {"notes": ["Another structure of this formula, one from OQMD in space group Cmcm, lies 79 meV per atom below the crystal. That structure has a formation energy of −0.405 eV per atom and 15.1 Å³ per atom, and is listed with 8 atoms in its primitive cell. On its own mesh of k-points, that structure's gap is zero in r²SCAN.", "No lower state came from starting with parallel or opposed spins."]}, "run_times": {"relaxation_and_ground_state": ["The learned potential PET-OMat, first guess at the structure, which DFT may not use (4 atoms): 11 s on 4 vCPUs (AMD EPYC).", "r²SCAN single point, 7 runs: from 6 s (4 atoms, 8×8×8 k-mesh, light settings) to 19 s (8 atoms, 256 k-points, spin-polarised, light settings) on 4 vCPUs (Intel Xeon), summing to 72 s.", "r²SCAN relaxation, 2 runs (4 atoms): 10 s (9×9×9 k-mesh, 5 steps) and 18 s (15×15×15 k-mesh, 3 steps) on 4 vCPUs (Intel Xeon).", "r²SCAN single point with band energies (4 atoms, 9×9×9 k-mesh, bands at 132 k-points): 9 s on 4 vCPUs (Intel Xeon).", "Together these used 8.0 vCPU-minutes."]}}